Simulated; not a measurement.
{"series": "on α-cristobalite SiO₂(101) with 4.9 single silanols per nm²: first GeL₄ binds at O–H and loses L as HL; and in this step an H atom takes the grafted group's L, as HL", "what_changes": "the ligand L", "about": "These values are gathered from the members' own records, and the series may have further members that aren't given here. A pair of members is compared in the methods that have both. The methods disagree on it if two put it in opposite orders, each by more than any stated margin, and it's otherwise too close to tell if one is within that margin. Signs are counted likewise. A percentage is null where the mean size is within the margin. Agreement between methods doesn't show that they're right.", "quantities": [{"quantity": "the largest rise on the whole way from the reactants to the products, any desorption included, in eV", "methods_and_checks": ["Plane-wave PAW DFT on slabs in VASP 6.6.1, with no zero-point terms. A learned potential proposed the structures, r²SCAN+rVV10 converged them, and any other method is a single point on those. This sort of step hasn't been checked against measurements. Where 17 of our saddles' energies from the gas were set against experiments, mostly for small molecules on silicon and metals, r²SCAN+rVV10 was off by 0.38 eV on average (70% of their mean size), and too low in 16. On the same structures the error was 0.30 eV (55%) in rev-vdW-DF2, 0.28 eV (51%) in RPBE. These checks, and any counts of repeated searches, are from calculations in our DFT code, another code. On our DFT code's structures for 81 cases, VASP's barriers and energies differed from that code's by a mean 0.016 eV in r²SCAN+rVV10 (1.4% of their mean size), by 0.009 eV or less in HSE06-D3(BJ) and RPBE (under 1%), and by 0.031 eV in rev-vdW-DF2 (3%). In the 38 quickest of 64 cases that were repeated whole, r²SCAN+rVV10's values differed by a median 0.013 eV (1%). But three of those searches ended with another path or site, and had values up to fourfold, or 1.5 eV, apart. RPBE has no dispersion term, so can put a state that dispersion binds, as it does a large adsorbed molecule, far too high. The methods' agreement is therefore also counted without it. A value “on a cluster” is a hybrid's on the slab, corrected to the named method on a cluster that is cut from it, and so isn't independent of that hybrid's."], "members": [{"member": "I", "note": "No saddle was found. Its radical was aimed by rule, with no wider search.", "r²SCAN+rVV10": 0.36, "CCSD(T) on a cluster": 0.41, "HSE06-D3(BJ)": 0.44, "rev-vdW-DF2": 0.35, "RPBE": 0.0, "ωB97M-V on a cluster": 0.41}, {"member": "Me", "r²SCAN+rVV10": 0.55, "CCSD(T) on a cluster": 0.87, "HSE06-D3(BJ)": 0.67, "rev-vdW-DF2": 0.39, "RPBE": 0.57, "ωB97M-V on a cluster": 0.85}], "agreement": {"margin": 0.03, "all methods but CCSD(T) on a cluster and RPBE and ωB97M-V on a cluster": {"on_each_member's_sign": {"agree": 2, "disagree": 0}, "on_each_pair's_order": {"agree": 1, "disagree": 0}}, "all methods": {"on_each_member's_sign": {"agree": 1, "disagree": 0, "too_close_to_tell": 1}, "on_each_pair's_order": {"agree": 1, "disagree": 0}}, "HSE06-D3(BJ) against r²SCAN+rVV10": {"on_each_member's_sign": {"agree": 2, "disagree": 0}, "on_each_pair's_order": {"agree": 1, "disagree": 0}, "mean_difference": 0.1, "mean_absolute_difference_as_percent_of_the_mean_size": 22.0, "mean_absolute_difference_in_changes_between_members_as_percent_of_their_mean_size": 21.1}, "rev-vdW-DF2 against r²SCAN+rVV10": {"on_each_member's_sign": {"agree": 2, "disagree": 0}, "on_each_pair's_order": {"agree": 1, "disagree": 0}, "mean_difference": -0.085, "mean_absolute_difference_as_percent_of_the_mean_size": 18.7, "mean_absolute_difference_in_changes_between_members_as_percent_of_their_mean_size": 78.9}, "CCSD(T) on a cluster against r²SCAN+rVV10": {"on_each_member's_sign": {"agree": 2, "disagree": 0}, "on_each_pair's_order": {"agree": 1, "disagree": 0}, "mean_difference": 0.185, "mean_absolute_difference_as_percent_of_the_mean_size": 40.7, "mean_absolute_difference_in_changes_between_members_as_percent_of_their_mean_size": 142.1}, "RPBE against r²SCAN+rVV10": {"on_each_member's_sign": {"agree": 1, "disagree": 0, "too_close_to_tell": 1}, "on_each_pair's_order": {"agree": 1, "disagree": 0}, "mean_difference": -0.17, "mean_absolute_difference_as_percent_of_the_mean_size": 41.8, "mean_absolute_difference_in_changes_between_members_as_percent_of_their_mean_size": 200.0}, "ωB97M-V on a cluster against r²SCAN+rVV10": {"on_each_member's_sign": {"agree": 2, "disagree": 0}, "on_each_pair's_order": {"agree": 1, "disagree": 0}, "mean_difference": 0.175, "mean_absolute_difference_as_percent_of_the_mean_size": 38.5, "mean_absolute_difference_in_changes_between_members_as_percent_of_their_mean_size": 131.6}}}, {"quantity": "the reaction energy, in eV", "methods_and_checks": ["Plane-wave PAW DFT on slabs in VASP 6.6.1, with no zero-point terms. A learned potential proposed the structures, r²SCAN+rVV10 converged them, and any other method is a single point on those. This sort of step hasn't been checked against measurements. Where 17 of our saddles' energies from the gas were set against experiments, mostly for small molecules on silicon and metals, r²SCAN+rVV10 was off by 0.38 eV on average (70% of their mean size), and too low in 16. On the same structures the error was 0.30 eV (55%) in rev-vdW-DF2, 0.28 eV (51%) in RPBE. These checks, and any counts of repeated searches, are from calculations in our DFT code, another code. On our DFT code's structures for 81 cases, VASP's barriers and energies differed from that code's by a mean 0.016 eV in r²SCAN+rVV10 (1.4% of their mean size), by 0.009 eV or less in HSE06-D3(BJ) and RPBE (under 1%), and by 0.031 eV in rev-vdW-DF2 (3%). In the 38 quickest of 64 cases that were repeated whole, r²SCAN+rVV10's values differed by a median 0.013 eV (1%). But three of those searches ended with another path or site, and had values up to fourfold, or 1.5 eV, apart. RPBE has no dispersion term, so can put a state that dispersion binds, as it does a large adsorbed molecule, far too high. The methods' agreement is therefore also counted without it. A value “on a cluster” is a hybrid's on the slab, corrected to the named method on a cluster that is cut from it, and so isn't independent of that hybrid's."], "members": [{"member": "I", "note": "Its radical was aimed by rule, with no wider search.", "r²SCAN+rVV10": -0.77, "HSE06-D3(BJ)": -0.55, "rev-vdW-DF2": -0.97, "RPBE": -1.2}, {"member": "Me", "r²SCAN+rVV10": -1.16, "CCSD(T) on a cluster": -1.04, "HSE06-D3(BJ)": -1.08, "rev-vdW-DF2": -1.28, "RPBE": -1.45, "ωB97M-V on a cluster": -1.11}], "agreement": {"margin": 0.03, "all methods but RPBE and CCSD(T) on a cluster and ωB97M-V on a cluster": {"on_each_member's_sign": {"agree": 2, "disagree": 0}, "on_each_pair's_order": {"agree": 1, "disagree": 0}}, "all methods": {"on_each_member's_sign": {"agree": 2, "disagree": 0}, "on_each_pair's_order": {"agree": 1, "disagree": 0}}, "HSE06-D3(BJ) against r²SCAN+rVV10": {"on_each_member's_sign": {"agree": 2, "disagree": 0}, "on_each_pair's_order": {"agree": 1, "disagree": 0}, "mean_difference": 0.15, "mean_absolute_difference_as_percent_of_the_mean_size": 15.5, "mean_absolute_difference_in_changes_between_members_as_percent_of_their_mean_size": 35.9}, "rev-vdW-DF2 against r²SCAN+rVV10": {"on_each_member's_sign": {"agree": 2, "disagree": 0}, "on_each_pair's_order": {"agree": 1, "disagree": 0}, "mean_difference": -0.16, "mean_absolute_difference_as_percent_of_the_mean_size": 16.6, "mean_absolute_difference_in_changes_between_members_as_percent_of_their_mean_size": 20.5}, "RPBE against r²SCAN+rVV10": {"on_each_member's_sign": {"agree": 2, "disagree": 0}, "on_each_pair's_order": {"agree": 1, "disagree": 0}, "mean_difference": -0.36, "mean_absolute_difference_as_percent_of_the_mean_size": 37.3, "mean_absolute_difference_in_changes_between_members_as_percent_of_their_mean_size": 35.9}}}]}